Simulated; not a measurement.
{"material": "amorphous SiO₂/largely crystalline HfO₂ with an oxide layer of 50% Be and 50% Nb", "family": "dipole layers between amorphous silica and largely crystalline hafnia", "design": {"dopant": "Nb", "codopant": "Be", "share": 50}, "added_cations_1e14_per_cm2": {"Be": 3.63, "Nb": 3.63}, "method": "Learned potentials made this structure. NEP89 quenched the two films, and PET-MAD relaxed them, and then, with every mass set to 25 u, melted the middle of the stack at 5000 K, held it at 3200 K for 4.5 ps, cooled it to 1400 K in 9 ps and then to 100 K, and relaxed it. r²SCAN at 500 eV (PAW, Γ point, dipole correction) then relaxed it for up to 12 steps, towards 0.12 eV/Å. Atoms tagged 0 stayed where the potentials put them, and those tagged 2 moved as one body. The undoped stacks' and crystalline oxides' values were calculated beforehand in the DFT code, with the same PAW files. A threshold shift is the vacuum step of a blank, which is the same stack with a layer of HfO₂, less this stack's.", "check_against_measurements": "This method missed its check: for six elements, differences between mean shifts were 0.32 V off, where 0.25 was allowed and predicting no change gives 0.44. That supports a large change's direction, and not its size. The other quantities are unchecked. No measured shift was compared for Be. No measured shift was compared for Nb.", "limits": "There is no silicon channel, gate metal or fixed charge, and the layer was put at the interface by hand. The potentials have no explicit long-range electrostatics. PET-MAD's energies favour large dipoles more than r²SCAN's do, so it probably exaggerates differences between layers. The slab's free faces can set its gap. The melt's height is fixed by an assumed volume for each oxide, which the added thickness mostly repeats.", "note": "This is one small glass. Its step scatters from glass to glass by 0.6 to 1.2 V, depending on the layer, so only the mean of many is a prediction. A state's shares are as the DFT code divides it among the atoms, and another division would give other shares.", "zero_of_the_shifts": "The blank only adds HfO₂ to HfO₂, which should shift nothing, yet its vacuum step lies 0.26 ± 0.05 V from that of the stack with no layer, for an unknown cause. So the zero of these shifts is unsure by about that much, and those from the blank were mostly more negative than the measured ones. This layer's mean shift is negative from the blank and positive from the stack with no layer, so the calculation doesn't show which way it moves a threshold.", "threshold_shift_of_all_cells_V": {"mean": -0.103, "standard_error": 0.074, "cells": 126, "mean_from_the_stack_with_no_layer": 0.166}, "r2SCAN": {"vacuum_step_hafnia_less_silica_eV": -0.986, "slab_gap_eV": 2.84, "highest_filled_state_shares": {"O": 0.95, "Si": 0.0, "Hf": 0.05, "Be": 0.0, "Nb": 0.0}, "lowest_empty_state_shares": {"O": 0.38, "Si": 0.0, "Hf": 0.06, "Be": 0.0, "Nb": 0.56}, "threshold_shift_V": -0.603, "largest_force_left_eV_per_angstrom": 0.103, "dopants": {"Be": {"effective_coordination_number": 3.33, "oxygen_bond_angstrom": 1.574, "share_of_its_oxygens_on_Si": 0.54, "share_of_its_oxygens_on_Hf": 0.38}, "Nb": {"effective_coordination_number": 4.6, "oxygen_bond_angstrom": 1.92, "share_of_its_oxygens_on_Si": 0.22, "share_of_its_oxygens_on_Hf": 0.56}}, "Si_O_Si_bridges": 42, "oxygens_on_one_Si": 12, "O_O_bonds": 0}, "structure_from_the_learned_potentials": {"cell_angstrom": [10.5, 10.5, 29.0], "elements": "O Si O O Si O O O O O O O Si Si O O Si Si O O Si O O O O O O Si Si O Si Si O Si Si Si O Si O O O Si Si O O O O O Si Si O O Si Si O O O O O O Si O O O O Si O O O O Si O O O O Hf O O Hf O O O O O O O Hf O O O O O O Hf O O O O Hf O O O Hf Hf O O Hf Hf O O O O O O O O Hf O Hf O Hf Hf O Hf O Hf O Hf O Hf Hf O Hf O O Hf O Hf Hf O O Hf O Hf Be Nb O O Nb O O O O O Nb O O Be Nb O O Be O O Be O", "tags": "1110101000100111000001001001111110110001010111110001001000010100101100101222221122111122212121221122121111222111111212221222212121112121222112111111111111111111111111", "positions_angstrom": [[2.412, 5.035, 10.405], [10.375, 7.894, 14.442], [8.511, 2.487, 12.227], [10.174, 3.996, 5.446], [4.034, 1.083, 10.751], [6.128, 1.006, 5.924], [5.508, 1.543, 10.286], [4.032, 7.667, 8.547], [0.287, 7.834, 7.762], [8.171, 8.088, 8.111], [3.644, 1.195, 12.27], [9.475, 1.37, 5.837], [5.433, 10.312, 6.818], [3.478, 3.939, 9.794], [9.795, 8.584, 10.14], [6.833, 0.447, 12.489], [9.619, 8.668, 8.511], [2.504, 10.096, 7.079], [2.319, 4.42, 5.824], [2.261, 8.677, 6.277], [0.765, 8.012, 6.217], [6.952, 6.859, 10.183], [1.303, 0.606, 6.706], [10.314, 9.224, 5.606], [8.182, 7.864, 12.168], [5.412, 8.695, 6.5], [7.575, 3.194, 5.748], [1.888, 6.416, 11.067], [6.343, 0.248, 14.014], [4.778, 4.327, 10.788], [7.439, 6.531, 11.674], [8.128, 1.048, 11.659], [10.104, 4.016, 10.049], [4.936, 7.294, 7.243], [5.2, 4.699, 12.329], [10.074, 4.788, 11.469], [6.409, 2.52, 8.05], [6.594, 1.3, 9.111], [6.242, 6.45, 7.69], [3.162, 2.335, 9.978], [8.523, 5.543, 8.67], [9.479, 8.791, 11.736], [10.264, 0.127, 6.491], [7.928, 1.082, 10.009], [8.447, 5.176, 11.84], [2.756, 2.594, 14.35], [6.06, 6.107, 12.395], [6.068, 9.267, 14.439], [9.132, 2.937, 6.154], [0.816, 5.0, 6.078], [6.099, 10.469, 8.301], [2.307, 7.792, 10.356], [6.217, 2.586, 6.425], [9.75, 4.507, 8.543], [0.079, 8.284, 12.858], [9.269, 3.171, 7.758], [0.504, 5.069, 7.676], [4.152, 6.164, 6.366], [0.719, 6.55, 5.514], [4.047, 9.904, 10.493], [3.755, 4.588, 6.597], [2.411, 6.703, 12.589], [2.544, 9.824, 8.672], [3.454, 4.271, 8.161], [9.248, 10.375, 11.935], [7.463, 6.754, 8.683], [6.25, 3.605, 12.967], [5.164, 1.342, 14.394], [3.888, 0.28, 6.677], [4.923, 3.544, 6.098], [3.326, 8.764, 9.569], [9.679, 10.195, 7.953], [10.355, 1.422, 14.619], [2.756, 2.401, 21.534], [0.03, 2.393, 21.729], [4.16, 7.642, 22.024], [2.788, 0.644, 23.485], [8.04, 0.645, 23.486], [5.302, 7.563, 18.238], [6.679, 0.644, 19.742], [0.024, 5.889, 21.733], [8.034, 4.144, 23.5], [3.937, 2.381, 17.844], [6.389, 2.08, 17.729], [6.958, 6.49, 17.561], [9.407, 9.048, 15.007], [9.407, 4.14, 22.025], [2.784, 4.141, 23.495], [0.35, 0.638, 23.544], [6.999, 6.793, 15.019], [2.748, 5.887, 21.537], [3.979, 7.493, 19.799], [7.998, 5.887, 21.539], [10.373, 3.808, 18.028], [8.007, 2.403, 21.539], [0.031, 9.388, 21.725], [3.604, 9.054, 17.392], [3.998, 4.156, 19.853], [1.498, 2.392, 23.117], [8.037, 7.64, 23.49], [9.734, 6.47, 14.879], [5.596, 7.647, 23.554], [2.861, 5.864, 19.357], [9.284, 0.297, 15.778], [0.263, 4.089, 12.73], [9.192, 4.078, 19.818], [4.16, 4.144, 22.024], [6.749, 2.395, 23.121], [5.277, 9.392, 21.733], [7.484, 1.026, 15.023], [9.25, 0.534, 19.96], [7.084, 4.144, 16.549], [1.726, 6.969, 17.957], [6.713, 4.198, 19.237], [1.046, 1.839, 18.682], [0.346, 7.641, 23.549], [8.026, 5.973, 19.301], [5.6, 0.644, 23.547], [9.412, 7.638, 22.021], [5.593, 4.144, 23.553], [7.746, 9.291, 19.442], [4.166, 0.645, 22.02], [2.785, 7.64, 23.492], [6.744, 5.893, 23.125], [5.281, 2.396, 21.732], [7.758, 2.42, 19.34], [5.274, 5.895, 21.738], [2.779, 2.527, 19.456], [2.755, 9.391, 21.536], [5.299, 3.976, 17.724], [6.543, 2.988, 14.975], [9.106, 7.686, 19.802], [1.497, 9.388, 23.117], [9.241, 5.494, 17.604], [8.007, 9.391, 21.537], [0.807, 3.096, 14.396], [0.343, 4.139, 23.551], [9.417, 0.64, 22.019], [6.747, 9.392, 23.119], [3.884, 0.795, 19.856], [6.153, 9.39, 17.95], [1.493, 5.888, 23.121], [9.166, 2.124, 17.849], [5.186, 0.628, 18.367], [3.57, 3.918, 14.748], [8.156, 5.672, 15.826], [1.559, 4.294, 19.042], [0.69, 10.264, 16.711], [1.842, 8.662, 17.287], [8.177, 4.188, 14.401], [8.888, 9.956, 17.748], [6.605, 7.578, 19.749], [4.836, 3.758, 15.674], [1.214, 9.394, 18.995], [2.877, 6.513, 14.377], [4.006, 4.848, 13.408], [4.407, 7.271, 14.989], [5.87, 7.82, 14.725], [0.029, 0.257, 18.575], [0.278, 6.222, 11.153], [1.442, 7.88, 15.171], [7.921, 3.794, 12.801], [2.398, 4.993, 15.23], [4.261, 5.766, 17.834], [3.78, 1.631, 13.669], [0.294, 3.736, 16.143]]}, "structure_after_r2SCAN": {"cell_angstrom": [10.5, 10.5, 29.0], "elements": "O Si O O Si O O O O O O O Si Si O O Si Si O O Si O O O O O O Si Si O Si Si O Si Si Si O Si O O O Si Si O O O O O Si Si O O Si Si O O O O O O Si O O O O Si O O O O Si O O O O Hf O O Hf O O O O O O O Hf O O O O O O Hf O O O O Hf O O O Hf Hf O O Hf Hf O O O O O O O O Hf O Hf O Hf Hf O Hf O Hf O Hf O Hf Hf O Hf O O Hf O Hf Hf O O Hf O Hf Be Nb O O Nb O O O O O Nb O O Be Nb O O Be O O Be O", "tags": "1110101000100111000001001001111110110001010111110001001000010100101100101222221122111122212121221122121111222111111212221222212121112121222112111111111111111111111111", "positions_angstrom": [[2.414, 5.034, 10.389], [10.454, 7.926, 14.331], [8.524, 2.481, 12.154], [10.174, 3.996, 5.446], [4.043, 1.077, 10.727], [6.128, 1.006, 5.924], [5.514, 1.56, 10.277], [4.032, 7.667, 8.547], [0.287, 7.834, 7.762], [8.171, 8.088, 8.111], [3.647, 1.154, 12.246], [9.475, 1.37, 5.837], [5.433, 10.312, 6.818], [3.482, 3.941, 9.78], [9.81, 8.59, 10.119], [6.824, 0.431, 12.353], [9.619, 8.668, 8.511], [2.504, 10.096, 7.079], [2.319, 4.42, 5.824], [2.261, 8.677, 6.277], [0.765, 8.012, 6.217], [6.96, 6.898, 10.177], [1.303, 0.606, 6.706], [10.314, 9.224, 5.606], [8.221, 7.873, 12.158], [5.412, 8.695, 6.5], [7.575, 3.194, 5.748], [1.877, 6.419, 11.028], [6.369, 0.204, 13.881], [4.796, 4.337, 10.738], [7.456, 6.555, 11.66], [8.148, 1.043, 11.59], [10.108, 3.996, 10.028], [4.936, 7.294, 7.243], [5.233, 4.697, 12.273], [10.071, 4.82, 11.41], [6.409, 2.52, 8.05], [6.594, 1.3, 9.111], [6.242, 6.45, 7.69], [3.167, 2.339, 9.977], [8.523, 5.543, 8.67], [9.506, 8.808, 11.701], [10.264, 0.127, 6.491], [7.95, 1.083, 9.952], [8.449, 5.189, 11.789], [2.822, 2.593, 14.267], [6.06, 6.122, 12.344], [6.094, 9.217, 14.272], [9.132, 2.937, 6.154], [0.816, 5.0, 6.078], [6.099, 10.469, 8.301], [2.32, 7.8, 10.349], [6.217, 2.586, 6.425], [9.75, 4.507, 8.543], [0.155, 8.318, 12.754], [9.269, 3.171, 7.758], [0.504, 5.069, 7.676], [4.152, 6.164, 6.366], [0.719, 6.55, 5.514], [4.082, 9.902, 10.462], [3.755, 4.588, 6.597], [2.356, 6.667, 12.564], [2.544, 9.824, 8.672], [3.454, 4.271, 8.161], [9.266, 10.388, 11.897], [7.463, 6.754, 8.683], [6.271, 3.599, 12.9], [5.205, 1.278, 14.341], [3.888, 0.28, 6.677], [4.923, 3.544, 6.098], [3.336, 8.767, 9.562], [9.679, 10.195, 7.953], [10.444, 1.372, 14.407], [2.779, 2.342, 21.219], [0.053, 2.334, 21.413], [4.183, 7.583, 21.709], [2.811, 0.585, 23.17], [8.063, 0.586, 23.17], [5.382, 7.518, 17.955], [6.68, 0.586, 19.376], [0.047, 5.83, 21.418], [8.057, 4.084, 23.184], [3.942, 2.299, 17.537], [6.41, 2.001, 17.316], [7.099, 6.509, 17.286], [9.497, 9.077, 14.907], [9.43, 4.08, 21.709], [2.807, 4.082, 23.179], [0.372, 0.579, 23.228], [7.087, 6.746, 14.745], [2.771, 5.828, 21.222], [4.029, 7.464, 19.496], [8.02, 5.828, 21.223], [10.429, 3.727, 17.775], [8.03, 2.344, 21.223], [0.054, 9.328, 21.41], [3.716, 9.275, 17.168], [4.044, 4.091, 19.528], [1.521, 2.333, 22.801], [8.06, 7.581, 23.174], [9.827, 6.488, 14.728], [5.619, 7.588, 23.239], [2.915, 5.844, 19.041], [9.342, 0.36, 15.63], [0.308, 4.125, 12.632], [9.234, 3.947, 19.505], [4.183, 4.085, 21.708], [6.772, 2.336, 22.806], [5.3, 9.333, 21.417], [7.559, 0.958, 14.828], [9.228, 0.553, 19.654], [7.131, 4.175, 16.415], [1.892, 7.017, 17.651], [6.757, 4.088, 18.99], [1.021, 1.82, 18.52], [0.369, 7.582, 23.234], [8.085, 5.9, 19.018], [5.623, 0.584, 23.231], [9.435, 7.579, 21.706], [5.616, 4.084, 23.237], [7.778, 9.219, 19.137], [4.189, 0.586, 21.705], [2.808, 7.581, 23.176], [6.767, 5.834, 22.809], [5.304, 2.337, 21.416], [7.787, 2.298, 18.994], [5.296, 5.836, 21.422], [2.814, 2.467, 19.153], [2.778, 9.332, 21.22], [5.298, 3.91, 17.537], [6.631, 2.928, 14.934], [9.148, 7.614, 19.517], [1.52, 9.329, 22.801], [9.337, 5.442, 17.391], [8.03, 9.332, 21.221], [0.871, 3.044, 14.2], [0.366, 4.08, 23.235], [9.44, 0.581, 21.703], [6.77, 9.333, 22.803], [3.93, 0.748, 19.539], [6.251, 9.317, 17.638], [1.516, 5.828, 22.805], [9.213, 1.964, 17.433], [5.166, 0.528, 17.996], [3.612, 3.916, 14.645], [8.23, 5.665, 15.633], [1.639, 4.27, 18.673], [0.807, 10.314, 16.527], [1.977, 8.734, 17.026], [8.246, 4.13, 14.293], [9.017, 9.8, 17.54], [6.642, 7.504, 19.474], [4.904, 3.746, 15.5], [1.317, 9.349, 18.768], [2.95, 6.484, 14.312], [4.02, 4.864, 13.327], [4.489, 7.247, 14.947], [5.935, 7.765, 14.552], [0.094, 0.17, 18.37], [0.262, 6.246, 11.054], [1.522, 7.934, 15.033], [7.925, 3.771, 12.726], [2.468, 4.998, 15.198], [4.355, 5.734, 17.57], [3.833, 1.604, 13.632], [0.291, 3.723, 15.885]]}, "run_times": ["melt and quench of 2 cells with the learned potential PET-MAD, 64 runs (166 atoms): 3,505 to 8,430 s each on 4 vCPUs (AMD EPYC).", "r²SCAN relaxation, 128 runs (166 atoms): 115 to 928 s each on 16 vCPUs (AMD EPYC, Intel Xeon).", "HSE06 single point, 4 runs (166 atoms): 408 to 660 s each on 16 vCPUs (AMD EPYC, Intel Xeon)."]}